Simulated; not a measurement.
{"formula": "PtCrHfO6", "space_group": "P4_2nm", "property": "band gap and magnetic moments under pressure", "method": {"name": "r²SCAN, from cells of slightly less and more volume with the shape and atoms relaxed, at 0 K", "program": "dft", "known_error": "In our tests of r²SCAN on nine mostly stiff crystals without moments, the gap's dE/d ln V was on average 1.0 eV from the measured one and its dE/dP 7 meV per GPa, though a soft crystal's error per GPa can be many times that, and those tests say nothing of a magnet's slopes."}, "notes": ["The slopes leave out spin–orbit coupling, which can change them.", "The remaining notes are on the crystal's structure and ground state.", "r²SCAN can choose the wrong magnetic order, or give one to a crystal that really has none."], "caution": "The crystal's structure or ground state is in some doubt; see the notes after the results.", "structure": {"cell": {"a": 4.626, "c": 9.236}, "sites": [["Pt", "2a", 0, 0, 0], ["Cr", "2a", 0, 0, 0.3372], ["Hf", "2a", 0, 0, 0.6685], ["O", "4c", 0.1847, 0.1847, 0.173], ["O", "4c", 0.1955, 0.1955, 0.4951], ["O", "4c", 0.2086, 0.2086, 0.8366]], "relaxed_in": "r²SCAN", "starting_structure": "a calculated one from the Alexandria database"}, "values": {"gap_slope_with_pressure_meV_per_GPa": 8.4, "gap_slope_with_log_volume_eV": -2.03, "least_direct_gap_slope_with_log_volume_eV": -2.03, "log_moment_slope_with_log_volume": 1.14, "hydrostatic_bulk_modulus_GPa": 241}, "ground_state": {"method": "r²SCAN", "program": "dft", "energy_above_hull_meV_per_atom": 82, "band_gap_eV": 0.11, "band_gap_with_spin_orbit_eV": 0.1, "magnetic_order": "ferromagnetic"}, "notes_on_the_results": {"notes": ["With 1% less and more volume (steps of 0.01 in ln V), and the shape and atoms relaxed, in the same magnetic order, the pressure changes by +2.46 and −2.35 GPa, which is a bulk modulus of 241 GPa. Each 1% of volume changes a by 0.38% and c by 0.24%.", "The r²SCAN gap changes by +20 meV when squeezed and by −21 meV when stretched, so dE/d ln V is −2.03 eV and dE/dP is 8.4 meV per GPa.", "The gap stays direct, so the least direct gap has nearly the same slope.", "The integral of the spin density's size, which is 0.29 μB per atom, changes by −1.10% when squeezed and by +1.18% when stretched, so d ln m/d ln V is 1.14. The net moment doesn't change.", "The remaining notes are on the crystal's structure and ground state.", "Without a U, the gap in r²SCAN of a compound with moments on an open d shell can be several times too narrow."]}, "run_times": {"this_property": ["r²SCAN relaxation in a fixed cell, 5 runs (18 atoms, 192 k-points, spin-polarised): from 24 s (2 steps) to 50 s (6 steps) on 16 vCPUs (AMD EPYC), summing to 2.9 min.", "r²SCAN single point with band energies, 3 runs (18 atoms, 192 k-points, spin-polarised): from 24 s to 27 s (both of those: bands at 66 k-points) on 16 vCPUs (AMD EPYC), summing to 77 s.", "Together these used 67 vCPU-minutes."]}}